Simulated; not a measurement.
{"formula": "C15H20O4S", "space_group": "P-1", "property": "orbital make-up of the electronic states", "method": {"name": "r²SCAN+rVV10, with Löwdin's projections of the states", "program": "our DFT code", "known_error": "In our tests on 61 crystals, our DFT code and VASP agreed within 0.05 eV on a centre and 1 point on a share nine times in ten, but another choice of orbitals often changes a share by 10 to 60% of itself, and typically moves a centre by 0.1 eV, or by 0.3 for an early metal's d and 0.7 for a metal's p."}, "notes": ["Our DFT code projects the states on free atoms' orbitals, made orthogonal by Löwdin's method, and our own script averages over energy, so counts and shares are approximate.", "A shell's centre is the mean energy of the middle 80% of its filled states, over all its element's atoms, and its marks are the means around their 10% and 90% points. Its count includes its share of the bonds, so a formally empty shell has one too.", "Energies are from the valence-band top, and states are counted down to −12 eV. A shell may have gaps between its marks, so its centre is a mean and needn't be a level. Weight in a distant band can pull a mark far out, and the centre too.", "The shares of the highest filled and the lowest empty state are means over any states that are degenerate with them. Those within 0.3 eV can differ, since a flatter band nearby can outweigh that state.", "The rest of the states lies in shells that aren't named, such as most elements' outer s, or in no orbital, as between the atoms.", "The remaining notes are on the crystal's structure and ground state.", "In a crystal of molecules, the gap in r²SCAN+rVV10 was typically 35 to 45% narrower than by G₀W₀ in our tests."], "caution": "Some of these results are doubtful; see the notes after them.", "structure": {"cell": {"a": 7.485, "b": 9.544, "c": 10.82, "alpha": 115.47, "beta": 99.47, "gamma": 91.57}, "sites": [["C", "2i", 0.0101, 0.1994, 0.3161], ["C", "2i", 0.0383, 0.7459, 0.8965], ["C", "2i", 0.1279, 0.806, 0.8055], ["C", "2i", 0.1972, 0.7081, 0.9798], ["C", "2i", 0.2093, 0.8993, 0.3837], ["C", "2i", 0.2261, 0.5276, 0.66], ["C", "2i", 0.2471, 0.7474, 0.3535], ["C", "2i", 0.2616, 0.0186, 0.5187], ["C", "2i", 0.2849, 0.701, 0.7675], ["C", "2i", 0.2901, 0.4735, 0.7736], ["C", "2i", 0.3352, 0.7131, 0.459], ["C", "2i", 0.3392, 0.645, 0.8873], ["C", "2i", 0.3482, 0.9859, 0.6255], ["C", "2i", 0.3828, 0.8327, 0.5941], ["C", "2i", 0.47, 0.317, 0.0253], ["H", "2i", 0.0328, 0.1603, 0.0369], ["H", "2i", 0.0494, 0.8572, 0.6295], ["H", "2i", 0.0651, 0.3181, 0.3901], ["H", "2i", 0.0799, 0.5046, 0.6205], ["H", "2i", 0.1231, 0.1372, 0.275], ["H", "2i", 0.1387, 0.9245, 0.3011], ["H", "2i", 0.1516, 0.6238, 0.0148], ["H", "2i", 0.1909, 0.3651, 0.2304], ["H", "2i", 0.1858, 0.4057, 0.7912], ["H", "2i", 0.206, 0.6543, 0.2489], ["H", "2i", 0.2337, 0.1372, 0.541], ["H", "2i", 0.259, 0.8147, 0.0723], ["H", "2i", 0.2826, 0.9815, 0.9701], ["H", "2i", 0.2981, 0.4846, 0.5733], ["H", "2i", 0.3672, 0.5957, 0.4365], ["H", "2i", 0.386, 0.0759, 0.7318], ["H", "2i", 0.3667, 0.3675, 0.087], ["H", "2i", 0.4103, 0.4105, 0.7565], ["H", "2i", 0.4324, 0.1914, 0.9663], ["H", "2i", 0.4673, 0.3658, 0.9504], ["O", "2i", 0.0838, 0.3925, 0.185], ["O", "2i", 0.1957, 0.966, 0.887], ["O", "2i", 0.4122, 0.342, 0.3278], ["O", "2i", 0.4368, 0.0748, 0.1511], ["S", "2i", 0.4748, 0.7837, 0.7292]], "relaxed_in": "r²SCAN+rVV10", "starting_structure": "a measured one from the Crystallography Open Database"}, "values": {"filled_shells": {"C 2p": {"electrons_per_atom": 2.9, "centre_eV": -4.42, "lower_mark_eV": -8.9, "upper_mark_eV": -1.3}, "H 1s": {"electrons_per_atom": 0.7, "centre_eV": -5.21, "lower_mark_eV": -9.8, "upper_mark_eV": -2.3}, "O 2p": {"electrons_per_atom": 4.8, "centre_eV": -3.6, "lower_mark_eV": -7.8, "upper_mark_eV": -0.9}, "S 3p": {"electrons_per_atom": 1.7, "centre_eV": -7.16, "lower_mark_eV": -10.3, "upper_mark_eV": -4.0}}, "shares_within_0.3_eV_of_the_valence_band_top_percent": {"O 2p": 64, "C 2p": 27, "H 1s": 5, "the rest": 3}, "shares_within_0.3_eV_of_the_conduction_band_bottom_percent": {"C 2p": 83, "S 3p": 4, "O 2p": 2, "H 1s": 1, "the rest": 10}, "shares_of_the_highest_filled_state_percent": {"O 2p": 63, "C 2p": 28, "H 1s": 5, "the rest": 3}, "shares_of_the_lowest_empty_state_percent": {"C 2p": 82, "S 3p": 4, "O 2p": 2, "H 1s": 1, "the rest": 10}}, "ground_state": {"method": "r²SCAN+rVV10", "program": "our DFT code", "energy_above_hull_meV_per_atom": 180, "magnetic_order": "none"}, "notes_on_the_results": {"notes": ["What a shell has below the lowest energy that is counted, as in the 2s bands of N, O and F, is left out, so its count can be short. That limit may run through a band here, so the marks and centres of S 3p may depend on it.", "The remaining notes are on the crystal's structure and ground state.", "Its volume ends 6% smaller than in the measured structure from which it began. The calculation leaves out thermal and zero-point expansion."]}, "run_times": {"this_property": ["Our DFT code, r²SCAN+rVV10 single point with density of states (80 atoms, 36 k-points, 336-point k-mesh for the density of states): 5.3 min on 16 vCPUs (Intel Xeon)."]}}